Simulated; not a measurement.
{"formula": "Ag2RuF6", "space_group": "P4/mnc", "property": "magnetic ground state among collinear orders", "method": {"name": "r²SCAN", "program": "dft", "known_error": "On insulators without a U in our tests, it told rightly whether a magnet has a net moment or is an antiferromagnet in 124 of 135, missed measured ordered moments by 0.4 μB on average, and gave an order to 9 of 22 that really have none. Its competing phases and elements may have used any of our builds. Put on one zero, their energies agreed within 0.13 meV per atom in nine of ten, but about one magnetic run in fifty ended in another state."}, "notes": ["The moments are spins alone, and a site's is that within a sphere whose radius is about 0.4 of its atom's shortest bond. That holds only a third to three quarters of a 4d or 5d ion's spin.", "A label such as F1 counts that element's sites, in the structure's order."], "caution": "Some of these results are doubtful; see the notes after them.", "values": {"magnetic_order": "antiferromagnetic", "kind_of_order_is_decided_in_this_method": true, "net_moment_μB_per_formula_unit": 0.0, "site_moments_μB": {"Ru": [1.13, -1.13], "F1": [0.11, -0.11]}, "list_of_orders": [{"order": "the ground state's order (spins opposed in all of the Ru–Ru pairs at 5.65 Å and none at 5.86 Å)", "energy_meV_per_magnetic_atom": -3.6}, {"order": "spins opposed in half of the Ru–Ru pairs at 5.65 Å and all at 5.86 Å", "energy_meV_per_magnetic_atom": -2.8}, {"order": "spins opposed in half of the Ru–Ru pairs at 5.65 Å and half at 5.86 Å", "energy_meV_per_magnetic_atom": -2.4}, {"order": "spins opposed in half of the Ru–Ru pairs at 5.65 Å and none at 5.86 Å", "energy_meV_per_magnetic_atom": -1.9}, {"order": "parallel spins", "energy_meV_per_magnetic_atom": 0}]}, "structure": {"cell": {"a": 5.857, "c": 7.698}, "sites": [["Ag", "4d", 0, 0.5, 0.25], ["Ru", "2a", 0, 0, 0], ["F", "4e", 0, 0, 0.244], ["F", "8h", 0.1482, 0.2989, 0]], "relaxed_in": "r²SCAN", "starting_structure": "a calculated one from the Alexandria database"}, "ground_state": {"method": "r²SCAN", "program": "dft", "energy_above_hull_meV_per_atom": 32}, "notes_on_the_results": {"notes": ["By their coarse meshes of k-points, the list's energies can be several meV off.", "The crystal lies 32 meV per atom above another structure of this formula, one from OQMD in space group P4_2/mnm.", "Spins are opposed in all of the Ru–Ru pairs at 5.65 Å and in none at 5.86 Å. The spins form alternating (001) layers, 3.8 Å apart.", "This is the lowest state found from ten collinear starts. The list's distances and energies, per Ru, are from rougher runs with fewer k-points, on the structure relaxed from parallel spins. With the full k-points, and relaxed only where that promised a gain, this state lies 3.6 meV per Ru below parallel spins. Relaxing this order promised next to no gain, so its structure is the one to which the parallel start relaxed. The list leaves out the state without moments, which lies at +931.", "Without a U, the gap in r²SCAN of a compound with moments on an open d shell can be several times too narrow.", "The ground state leaves out spin–orbit coupling, which is strong on Ru, and can change or remove the moments, and with them the order and any gap."]}}